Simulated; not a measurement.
{"formula": "CoI2", "space_group": "P-3m1", "property": "relaxed structure and ground state", "method": {"name": "revPBE", "program": "dft", "in_general": "The crystal is relaxed with density functional theory in a plane-wave PAW code, using revPBE, a GGA functional, with spin. DFT starts from a learned potential's guess (PET-MAD or PET-OMat) where that lies near the starting structure, and from the starting structure too where the guess goes far. A few collinear magnetic orders are tried wherever a moment survives, and the relaxation keeps the starting symmetry unless such an order lowers it. All this is at 0 K, for perfectly ordered crystals, without zero-point energy, spin–orbit coupling, a Hubbard U or long-range dispersion forces.", "caveats": ["Spin–orbit coupling, which is left out, may narrow or close this gap. In our tests on 207 iodides, pooled over methods from PBE and r²SCAN to hybrids and G₀W₀, it took 0.2 eV off the gap in the median, and up to 0.5."]}, "caution": "Some of these results are doubtful; see the notes after them.", "values": {"volume_Å3_per_atom": 44.95, "density_g_per_cm3": 3.85, "formation_energy_eV_per_atom": -0.015, "band_gap_eV": 0.15, "least_direct_gap_eV": 0.26, "magnetic_order": "antiferromagnetic", "net_spin_moment_μB_per_formula_unit": 0.0, "largest_atomic_spin_moment_μB": 2.38}, "structure": {"cell": {"a": 4.103, "c": 9.248}, "sites": [["Co", "1a", 0, 0, 0], ["I", "2d", "1/3", "2/3", 0.1647]], "relaxed_in": "revPBE", "starting_structure": "a calculated one from the Materials Project", "before_relaxation": {"space_group": "P-3m1", "cell": {"a": 3.892, "c": 6.634}, "sites": [["Co", "1a", 0, 0, 0], ["I", "2d", "1/3", "2/3", 0.2228]]}}, "measured": ["Measured at an unlisted temperature: a = 3.960 Å and c = 6.650 Å (Wyckoff, Crystal Structures, volume 1, 1963; COD 9009100). The relaxed volume is 49.3% larger. Only the cell is compared, since that entry's coordinates are uncertain."], "notes_on_the_results": {"notes": ["Relaxed CoI₂: space group P-3m1, 3 atoms in the primitive cell, 44.95 Å³ per atom, 3.85 g/cm³", "Neighbours: Co has 6 I at 2.82 Å [CoI₆ octahedron, angles 86 to 94°]. I has 3 Co at 2.82 Å.", "The strongest bonds, judged by their lengths, form layers, and the shortest contact between those is I–I at 6.64 Å.", "DFT ends in this structure from a learned potential's guess, which lay near the starting structure.", "Formation energy: −0.015 eV per atom, from ferromagnetic hcp Co (space group P6_3/mmc) and solid I₂ (space group Cmce).", "Magnetism: antiferromagnetic, with no net moment. Spins are opposed in 2/3 of the Co–Co pairs at 4.10 Å. The moments within atomic spheres, whose radii are about 0.4 of each atom's shortest bond and so grow with it, are Co ±2.38, I ±0.05 μB.", "This is the lowest state found from 23 collinear starts. On one structure close to the final one, rougher runs with fewer k-points give the states these energies in meV per Co, by the share of Co–Co pairs that are opposed: 2/3 at 4.10 Å and all at 9.25 Å, −10.2; this order (2/3 at 4.10 Å and half at 9.25 Å), −10.2; 2/3 at 4.10 Å and none at 9.25 Å, −10.2; none at 4.10 Å and all at 9.25 Å, −0.1; parallel, 0. With each relaxed and with the full k-points, this state lies 9.1 meV per Co below parallel spins.", "This order shifts atoms by up to 0.01 Å, which is averaged out in the structure above.", "Band gap (revPBE): 0.15 eV, indirect. The least direct gap is 0.26 eV. That is in the zone of the magnetic cell, which is 4 times as large as the crystal's primitive cell and folds its bands. Spin–orbit coupling, which is left out, may narrow or close this gap. In our tests on 207 iodides, pooled over methods from PBE and r²SCAN to hybrids and G₀W₀, it took 0.2 eV off the gap in the median, and up to 0.5."], "on_the_method": {"caveats": ["Its layers, chains or molecules are all but unbound in this functional, so its volume probably depends on where the relaxation stopped."]}}, "run_times": {"this_calculation": ["revPBE single point, 30 runs: from 1 s (3 atoms, 243 k-points, light settings) to 81 s (12 atoms, 64 k-points, spin-polarised, light settings) on 4 vCPUs, summing to 6.3 min.", "revPBE single point, 2 runs (12 atoms, 64 k-points, spin-polarised, light settings): 26 s to 1.9 min each on 16 vCPUs.", "revPBE relaxation, 4 runs (spin-polarised): from 38 s (3 atoms, 243 k-points, 14 steps) to 2.4 min (3 atoms, 576 k-points, 23 steps) on 4 vCPUs (AMD EPYC), summing to 5.0 min.", "revPBE relaxation, 5 runs (spin-polarised): from 11 s (6 atoms, 200 k-points, 2 steps) to 11 min (12 atoms, 100 k-points, 19 steps) on 16 vCPUs, summing to 14 min.", "revPBE single point with band energies, 2 runs (12 atoms, 81 k-points, spin-polarised): 52 s (bands at 83 k-points) and 70 s (bands at 27 k-points) on 16 vCPUs.", "Together these used 5.5 vCPU-hours."]}}